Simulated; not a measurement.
{"formula": "Fe3N", "space_group": "C222_1", "property": "altermagnetism and spin splitting", "method": {"name": "r²SCAN", "program": "dft", "known_error": "Its classing of a given order agreed with a second analysis for all 137 antiferromagnets in our tests, so it is as sure as the calculated order and structure."}, "notes": ["The remaining notes are on the crystal's structure and ground state.", "r²SCAN can give a metal moments that are too large, or that the real one lacks, and can choose the wrong order."], "caution": "The crystal's structure or ground state is in some doubt; see the notes after the results.", "structure": {"cell": {"a": 4.787, "b": 8.03, "c": 4.36}, "sites": [["Fe", "4a", 0.159, 0, 0], ["Fe", "8c", 0.1556, 0.3469, 0.0134], ["N", "4b", 0, 0.8215, 0.25]], "relaxed_in": "r²SCAN", "starting_structure": "a measured one from the Crystallography Open Database"}, "values": {"is_altermagnet": false, "largest_spin_moment_within_a_sphere_μB": 2.55, "best_other_order_less_best_altermagnet_meV_per_magnetic_atom": -149}, "measured": ["Measured on Fe3N (P6322): ordered moment 2.2 μB (powder, for Fe, 4.2 K, time-of-flight neutron diffraction).", "Measured on Fe3N (P6322): ordered moment 2 μB (powder, for Fe, SQUID magnetometry)."], "ground_state": {"method": "r²SCAN", "program": "dft", "energy_above_hull_meV_per_atom": 76, "magnetic_order": "antiferromagnetic"}, "notes_on_the_results": {"notes": ["In the calculated order, spins are parallel out to 2.74 Å, and opposed in all of the Fe1–Fe2 pairs at 2.79 Å and in all of the Fe2–Fe2 pairs at 2.83 Å. An element's sites are numbered as they come in the structure. The real crystal's pattern can be another.", "It isn't an altermagnet, since a translation takes one spin's atoms to the other's, which makes the two spins' bands the same at every k-point. Of the orders that were searched, the best altermagnet lies 149 meV per Fe higher. That compares the best order of each sort on the structure and k-points of the search's rougher runs, and so leaves out what each gains by relaxing.", "The remaining notes are on the crystal's structure and ground state.", "The crystal's relaxation began in space group P6_322 with 8 atoms in the primitive cell, and didn't keep that symmetry.", "Against the structure on which the magnetic orders were first compared, the lowest one's relaxation strains the crystal by up to 2.3% and shifts atoms by up to 0.10 Å."]}}